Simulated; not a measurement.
{"formula": "Sc2ZrGaN", "space_group": "P4/mmm", "property": "relaxed structure and formation energy", "method": {"name": "r²SCAN", "program": "dft", "known_error": "On compounds other than oxides and halides in our tests, it missed measured formation enthalpies by 0.06 eV per atom and volumes by 1.6% on average. Its competing phases and elements may have used any of our builds. Put on one zero, their energies agreed within 0.13 meV per atom in nine of ten, but about one magnetic run in fifty ended in another state."}, "notes": ["A learned potential took the relaxation's first steps, and DFT finished it. No distortion of lower symmetry was looked for, except any that an order of spins or orbitals brings, so the crystal may be unstable against one.", "The hull is built from a list of measured and predicted phases of these elements, in the same method. Most of those were relaxed by a learned potential and then loosely by DFT, which in a few left the potential's cell as it was.", "In our tests the cohesive energies of 22 transition metals missed by 0.4 eV per atom on average, and a compound carries its elements' errors in proportion.", "The states at the Fermi level are averaged over about 0.1 eV.", "Our list of phases has no other structure of this formula, so none was compared."], "structure": {"cell": {"a": 4.356, "c": 4.442}, "sites": [["Sc", "2e", 0, 0.5, 0.5], ["Zr", "1a", 0, 0, 0], ["Ga", "1c", 0.5, 0.5, 0], ["N", "1b", 0, 0, 0.5]], "relaxed_in": "r²SCAN", "before_relaxation": {"source": "a calculated one from the Alexandria database", "space_group": "P4/mmm", "cell": {"a": 4.374, "c": 4.476}, "sites": [["Sc", "2e", 0, 0.5, 0.5], ["Zr", "1a", 0, 0, 0], ["Ga", "1c", 0.5, 0.5, 0], ["N", "1b", 0, 0, 0.5]]}}, "values": {"formation_energy_eV_per_atom": -1.188, "energy_above_hull_meV_per_atom": 67, "cohesive_energy_eV_per_atom": 5.46, "band_gap_eV": 0.0, "states_at_fermi_level_per_eV_per_atom": 0.46, "unenhanced_sommerfeld_coefficient_mJ_per_K2_per_mol_of_atoms": 1.07, "density_g_per_cm3": 5.22, "volume_Å3_per_atom": 16.86, "magnetic_order": "none", "dimensions_of_bonding": 3, "is_polar": false, "nearest_neighbours_Å": {"Sc–N": 2.18, "Zr–N": 2.22, "Zr–Ga": 3.08}, "neighbours": {"Sc": "2 N at 2.18 Å (180° apart), 4 Sc at 3.08 Å, 4 Zr at 3.11 Å and 4 Ga at 3.11 Å", "Zr": "2 N at 2.22 Å (180° apart), 4 Ga at 3.08 Å and 8 Sc at 3.11 Å", "Ga": "4 Zr at 3.08 Å and 8 Sc at 3.11 Å [cuboctahedron]", "N": "4 Sc at 2.18 Å and 2 Zr at 2.22 Å [NSc₄Zr₂ octahedron]"}, "lowest_mixture_of_other_formulas": [{"formula": "Sc3GaN", "space_group": "Pm-3m", "share_of_atoms": 0.667, "formation_energy_eV_per_atom": -1.288, "structure_is_by_analogy": true}, {"formula": "Zr3GaN", "space_group": "Cmcm", "share_of_atoms": 0.333, "formation_energy_eV_per_atom": -1.187, "structure_is_by_analogy": true}], "energy_above_that_mixture_meV_per_atom": 67}, "notes_on_the_results": {"notes": ["The formation energy is relative to hcp Sc (ferromagnetic in r²SCAN, unlike the real metal; the moments lower that metal by about 40 meV per Sc atom), ω-Zr (lower in r²SCAN than its usual form), α-Ga and N₂ molecules.", "No lower state came from starting with parallel or opposed spins."]}, "run_times": {"relaxation_and_ground_state": ["The learned potential PET-MAD, first guess at the structure, which DFT may not use (5 atoms): 20 s on 4 vCPUs (Intel Xeon).", "r²SCAN single point, 14 runs: from 5 s (5 atoms, 360 k-points, light settings) to 30 s (10 atoms, 192 k-points, spin-polarised, light settings) on 4 vCPUs (AMD EPYC), summing to 2.4 min.", "r²SCAN relaxation (5 atoms, 432 k-points, 5 steps): 9 s on 4 vCPUs (AMD EPYC).", "r²SCAN single point with band energies (5 atoms, 588 k-points, bands at 249 k-points): 9 s on 4 vCPUs (AMD EPYC).", "Together these used 12 vCPU-minutes."]}}